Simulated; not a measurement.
{"formula": "LiIrGe", "space_group": "P4/nmm", "property": "orbital make-up of the electronic states", "method": {"name": "r²SCAN, with Löwdin's projections of the states", "program": "our DFT code", "known_error": "In our tests on 61 crystals, our DFT code and VASP agreed within 0.05 eV on a centre and 1 point on a share nine times in ten, but another choice of orbitals often changes a share by 10 to 60% of itself, and typically moves a centre by 0.1 eV, or by 0.3 for an early metal's d and 0.7 for a metal's p."}, "notes": ["Our DFT code projects the states on free atoms' orbitals, made orthogonal by Löwdin's method, and our own script averages over energy, so counts and shares are approximate.", "A shell's centre is the mean energy of the middle 80% of its filled states, over all its element's atoms, and its marks are the means around their 10% and 90% points. Its count includes its share of the bonds, so a formally empty shell has one too.", "Energies are from the Fermi level, and states are counted down to −12 eV, or −17 for Ge 4s and Ge 4p. A shell may have gaps between its marks, so its centre is a mean and needn't be a level. Weight in a distant band can pull a mark far out, and the centre too.", "Densities of states are of both spins, and are converged to about 5%, except beside narrow peaks and in dips. Those at the Fermi level are averaged over about 0.1 eV, so beside a steep edge they take in its tail.", "The rest of the states lies in shells that aren't named, such as most elements' outer s, or in no orbital, as between the atoms. Most metals' empty p shells aren't projected on, so their neighbours' counts and shares take in part of that weight.", "These states are calculated without spin–orbit coupling, which would split Ir 5d."], "values": {"filled_shells": {"Ir 5d": {"electrons_per_atom": 8.2, "centre_eV": -2.75, "lower_mark_eV": -5.4, "upper_mark_eV": -0.8}, "Ge 4s": {"electrons_per_atom": 1.5, "centre_eV": -8.5, "lower_mark_eV": -10.3, "upper_mark_eV": -2.2}, "Ge 4p": {"electrons_per_atom": 2.9, "centre_eV": -3.17, "lower_mark_eV": -5.4, "upper_mark_eV": -0.8}}, "states_at_the_fermi_level_per_eV_per_atom": 0.21, "mean_states_per_eV_per_atom_in_ranges_from_the_fermi_level": {"−1.5 to 0 eV": 0.69, "−0.3 to 0 eV": 0.29, "0 to 0.3 eV": 0.16, "0 to 1.5 eV": 0.16}, "shares_at_the_fermi_level_percent": {"Ir 5d": 48, "Ge 4p": 39, "Ge 4s": 4, "the rest": 8}, "states_at_the_fermi_level_per_eV_per_atom_of_its_element": {"Ir 5d": 0.31, "Ge 4s": 0.028, "Ge 4p": 0.25}}, "structure": {"origin_choice": 2, "cell": {"a": 4.045, "c": 6.145}, "sites": [["Li", "2c", 0.25, 0.25, 0.3234], ["Ir", "2a", 0.75, 0.25, 0], ["Ge", "2c", 0.25, 0.25, 0.7704]], "relaxed_in": "r²SCAN", "starting_structure": "a calculated one from the Alexandria database"}, "ground_state": {"method": "r²SCAN", "program": "our DFT code", "energy_above_hull_meV_per_atom": 0, "magnetic_order": "none"}, "notes_on_the_results": {"notes": ["Within 1.5 eV of the Fermi level the density of states, per eV and atom and averaged over about 0.1 eV, is highest (1.29) at −0.95 eV. It stays above half of that from −1.83 to −0.68 eV, which reaches beyond those 1.5 eV. Within 1.5 eV of the Fermi level it is lowest (0.11) at +0.50 eV."]}, "run_times": {"this_property": ["Our DFT code, r²SCAN single point with density of states (6 atoms, 486 k-points, 2,816-point k-mesh for the density of states): 29 s on 4 vCPUs (Intel Xeon)."]}}